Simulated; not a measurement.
{"formula": "YP3O9", "space_group": "P2_1/m", "property": "elastic stiffness", "method": {"name": "r²SCAN, from the stresses under strains of about 1% with the atoms relaxed, at 0 K", "program": "dft", "known_error": "In our tests of r²SCAN on semiconductors and insulators without moments, the bulk modulus was typically 6% from the measured one (167 crystals), and the shear modulus 4%, mostly too high (57)."}, "notes": ["The constants are the independent ones, in Voigt's notation, with x along a and y in the plane of a and b.", "The first three moduli are a polycrystal's, as Hill's means of Reuss's and Voigt's bounds, and they give the sound speeds and the Debye temperature. The hydrostatic bulk modulus is a single crystal's, in the limit of zero pressure. The minimum conductivity is Cahill's estimate of what vibrations alone would carry in the same solid fully disordered, at high temperature, and isn't the crystal's.", "An elastically stable crystal can still have unstable vibrations.", "The remaining notes are on the crystal's structure and ground state.", "The gap in r²SCAN is typically 20 to 30% too narrow, by our tests."], "caution": "Some of these results are doubtful; see the notes after them.", "structure": {"cell": {"a": 7.008, "b": 9.714, "c": 11.047, "beta": 91.86}, "sites": [["Y", "2e", 0.1731, 0.25, 0.4633], ["Y", "2e", 0.3117, 0.25, 0.9815], ["P", "2e", 0.6851, 0.25, 0.3727], ["P", "2e", 0.8224, 0.25, 0.8949], ["P", "4f", 0.2663, 0.0102, 0.2326], ["P", "4f", 0.3271, 0.0339, 0.716], ["O", "2e", 0.4904, 0.25, 0.4228], ["O", "2e", 0.626, 0.25, 0.9424], ["O", "2e", 0.8524, 0.25, 0.4595], ["O", "2e", 0.989, 0.25, 0.9816], ["O", "4f", 0.1492, 0.0864, 0.32], ["O", "4f", 0.151, 0.6251, 0.1974], ["O", "4f", 0.2292, 0.0911, 0.6057], ["O", "4f", 0.2804, 0.0902, 0.8363], ["O", "4f", 0.2959, 0.6279, 0.723], ["O", "4f", 0.3279, 0.0839, 0.122], ["O", "4f", 0.449, 0.5503, 0.3052]], "relaxed_in": "r²SCAN", "starting_structure": "a measured one from the Crystallography Open Database"}, "values": {"bulk_modulus_GPa": 55.9, "shear_modulus_GPa": 24.1, "young_modulus_GPa": 63.2, "poisson_ratio": 0.31, "elastically_stable": true, "elastic_constants_GPa": {"C11": 129, "C12": 16.2, "C13": 14.5, "C22": 143, "C23": 57.8, "C33": 82.8, "C44": 28.4, "C55": 16.2, "C66": 13.5, "C15": 12.6, "C25": -0.4, "C35": 3.7, "C46": 9.2}, "density_g_per_cm3": 2.88, "hydrostatic_bulk_modulus_GPa": 52.7, "bulk_modulus_bounds_GPa": [52.7, 59.2], "shear_modulus_bounds_GPa": [18.8, 29.4], "universal_anisotropy_index": 3.0, "bulk_over_shear_modulus": 2.32, "young_moduli_along_x_y_z_GPa": [117, 102, 58.3], "linear_compressibilities_along_x_y_z_per_TPa": [7.11, 2.29, 9.57], "longitudinal_sound_speed_km_per_s": 5.53, "transverse_sound_speed_km_per_s": 2.89, "mean_sound_speed_km_per_s": 3.24, "debye_temperature_K": 395, "minimum_lattice_thermal_conductivity_W_per_m_K": 1.1}, "ground_state": {"method": "r²SCAN", "program": "dft", "energy_above_hull_meV_per_atom": 0, "magnetic_order": "none"}, "notes_on_the_results": {"notes": ["The crystal is so anisotropic that its polycrystal's shear modulus, and what follows from that, is only a rough guide."]}, "run_times": {"this_property": ["r²SCAN relaxation in a fixed cell for the elastic constants, 9 runs (52 atoms, 24 k-points): from 26 s (2 steps) to 68 s (7 steps) on 16 vCPUs (AMD EPYC), summing to 8.1 min."]}}